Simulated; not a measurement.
{"material": "monolayer arsenene on ZrSiSe", "family": "contacts to monolayer semiconductors", "design": {"channel": "arsenene", "contact": "ZrSiSe", "face": null}, "system": "monolayer arsenene on ZrSiSe", "channel": "arsenene", "contact": "ZrSiSe", "contact_structure": "ZrSiS type", "contact_face": "(001)", "method": "One unstrained sheet on a slab of the contact, relaxed in r²SCAN+rVV10 by our DFT code, with 0.1 eV of Gaussian smearing, from a structure that the learned potential PET-MAD had chosen and relaxed. The free sheet's HSE06 band edges, with spin–orbit shifts from r²SCAN in VASP, are placed by the electrostatic potential at the sheet's innermost atoms. The values are the cells' weighted mean.", "check_against_measurements": {"summary": "Against published spectra of 18 monolayers on clean conductors (such as those of Bruix et al.), hole barriers were 0.20 eV off (root mean square, and 0.64 at worst), and the change from one channel to another 0.13 eV off, while three monolayer transistors' electron barriers (Xing et al. and Liu et al.) were 0.16 to 0.63 eV under the calculated ones. The change from one contact to another is much less sure: in those spectra it was 0.23 eV off, no better than predicting no change (0.20), and in devices, mostly of thicker flakes that were calculated as one sheet, it was 0.34 eV off against 0.42, a gain that rests on one laboratory's series, with only 5 of 14 large calculated changes measured at half their size or more. One more measured contact gave no result, as its relaxation didn't settle. A later comparison, with one spectrum each of MoSSe, WSSe, PtTe₂, phosphorene, arsenene and PbI₂ (such as that of Sakano et al.), was worse: their hole barriers were 0.38 eV off (0.73 for phosphorene), and a change of channel 0.41 eV, against 0.73 for predicting none. Beyond those, only the dichalcogenides of Mo and W, PtSe₂, InSe and GaSe were compared. The other properties, the metallic compounds and most of the other contacts weren't.", "properties": {"electron barrier": {"bar": "missed, with an error of 0.23 eV in a change of contact in spectra, against 0.20 for predicting no change, though it met the bar in devices and, over all the spectra, for a change of channel", "least_change_taken_as_resolved": "0.45 eV"}, "hole barrier": {"bar": "missed, with an error of 0.23 eV in a change of contact in spectra, against 0.20 for predicting no change, though it met the bar in devices and, over all the spectra, for a change of channel", "least_change_taken_as_resolved": "0.45 eV"}}, "failed": {"a barrier's change between two contacts, against spectra": "an error in a change of 0.23 eV, against a bar of 0.40 and 0.20 for predicting no change, though it beat that against devices"}}, "limits": "This is an ideal, clean and static contact to an undoped sheet, unlike a metal that is evaporated straight onto one. The free sheet's edges are moved rigidly, which leaves out the contact's screening of the gap and the mixing of their states. Barriers read from transistors can be far lower. Only pure Fe, Co and Ni have spin, and no charge density wave is looked for, though a contact's free top layer can relax into one. The sheet can shift one thin slab's work function by up to about 0.3 eV.", "definitions": "The electron barrier is the sheet's conduction edge less the Fermi level, and the hole barrier the Fermi level less its valence edge. The spacing is between the two facing planes of atoms. The work of separation parts the two without letting either relax.", "free_sheet": {"structure": "buckled honeycomb", "lattice_A": [3.559, 3.559], "ionisation_energy_eV": 5.683, "electron_affinity_eV": 3.578}, "values": {"electron_barrier_eV": 1.359, "hole_barrier_eV": 0.746, "work_function_of_slab_underside_eV": 4.888, "vacuum_level_change_on_adding_sheet_eV": 0.065, "rigid_work_of_separation_J_per_m2": 0.261, "spacing_between_outer_planes_A": 3.409}, "cells": [{"contact_thickness": "2 layers", "contact_strains": [0.0237, -0.0149], "area_A2": 65.83, "weight": 0.819, "values": {"electron_barrier_eV": 1.36, "hole_barrier_eV": 0.745, "work_function_of_slab_underside_eV": 4.891, "vacuum_level_change_on_adding_sheet_eV": 0.063, "rigid_work_of_separation_J_per_m2": 0.262, "spacing_between_outer_planes_A": 3.4}, "largest_force_eV_per_A": 0.007, "structure_from_learned_potential": {"cell_A": [[3.559, 0.0, 0.0], [0.0, 18.495, 0.0], [0.0, 0.0, 34.278]], "symbols": ["As", "As", "As", "As", "As", "As", "As", "As", "As", "As", "As", "As", "Se", "Se", "Se", "Se", "Se", "Zr", "Zr", "Zr", "Zr", "Zr", "Si", "Si", "Si", "Si", "Si", "Si", "Si", "Si", "Si", "Si", "Zr", "Zr", "Zr", "Zr", "Zr", "Se", "Se", "Se", "Se", "Se", "Se", "Se", "Se", "Se", "Se", "Zr", "Zr", "Zr", "Zr", "Zr", "Si", "Si", "Si", "Si", "Si", "Si", "Si", "Si", "Si", "Si", "Zr", "Zr", "Zr", "Zr", "Zr", "Se", "Se", "Se", "Se", "Se"], "positions_A": [[2.568, 5.096, 25.385], [4.352, 6.001, 26.854], [4.381, 8.192, 25.712], [6.157, 9.089, 27.182], [2.585, 11.198, 25.9], [4.366, 12.22, 27.278], [4.377, 14.191, 25.782], [6.152, 15.341, 27.053], [2.57, 17.24, 25.455], [4.356, 18.394, 26.73], [4.404, 20.406, 25.273], [6.176, 21.454, 26.642], [-0.006, 14.798, 22.072], [0.009, 11.094, 22.074], [-0.004, 7.391, 22.066], [0.001, 3.696, 22.052], [0.002, 0.002, 22.057], [1.782, 12.945, 20.952], [1.783, 9.249, 20.951], [1.779, 5.55, 20.945], [1.783, 1.848, 20.943], [1.778, 16.642, 20.949], [-0.0, 12.945, 18.798], [0.0, 9.249, 18.797], [-0.002, 5.55, 18.794], [-0.0, 1.848, 18.793], [-0.002, 16.643, 18.796], [1.778, 14.793, 18.812], [1.779, 11.097, 18.812], [1.778, 7.4, 18.811], [1.778, 3.7, 18.809], [1.778, -0.003, 18.81], [0.0, 14.796, 16.646], [0.0, 11.097, 16.646], [0.0, 7.398, 16.646], [0.0, 3.699, 16.646], [0.0, 0.0, 16.646], [1.78, 12.947, 15.621], [1.78, 9.248, 15.621], [1.78, 5.549, 15.621], [1.78, 1.85, 15.621], [1.78, 16.646, 15.621], [0.0, 14.796, 13.465], [0.0, 11.097, 13.465], [0.0, 7.398, 13.465], [0.0, 3.699, 13.465], [0.0, 0.0, 13.465], [1.78, 12.947, 12.439], [1.78, 9.248, 12.439], [1.78, 5.549, 12.439], [1.78, 1.85, 12.439], [1.78, 16.646, 12.439], [0.0, 12.947, 10.278], [0.0, 9.248, 10.278], [0.0, 5.549, 10.278], [0.0, 1.85, 10.278], [0.0, 16.646, 10.278], [1.78, 14.796, 10.278], [1.78, 11.097, 10.278], [1.78, 7.398, 10.278], [1.78, 3.699, 10.278], [1.78, 0.0, 10.278], [0.0, 14.796, 8.127], [0.0, 11.097, 8.127], [0.0, 7.398, 8.127], [0.0, 3.699, 8.127], [0.0, 0.0, 8.127], [1.78, 12.947, 7.0], [1.78, 9.248, 7.0], [1.78, 5.549, 7.0], [1.78, 1.85, 7.0], [1.78, 16.646, 7.0]]}, "structure_after_dft": {"cell_A": [[3.559, 0.0, 0.0], [0.0, 18.495, 0.0], [0.0, 0.0, 34.278]], "symbols": ["As", "As", "As", "As", "As", "As", "As", "As", "As", "As", "As", "As", "Se", "Se", "Se", "Se", "Se", "Zr", "Zr", "Zr", "Zr", "Zr", "Si", "Si", "Si", "Si", "Si", "Si", "Si", "Si", "Si", "Si", "Zr", "Zr", "Zr", "Zr", "Zr", "Se", "Se", "Se", "Se", "Se", "Se", "Se", "Se", "Se", "Se", "Zr", "Zr", "Zr", "Zr", "Zr", "Si", "Si", "Si", "Si", "Si", "Si", "Si", "Si", "Si", "Si", "Zr", "Zr", "Zr", "Zr", "Zr", "Se", "Se", "Se", "Se", "Se"], "positions_A": [[2.562, 5.104, 25.205], [4.342, 5.991, 26.678], [4.394, 8.198, 25.565], [6.174, 9.079, 27.039], [2.58, 11.2, 25.774], [4.36, 12.228, 27.146], [4.391, 14.189, 25.64], [6.169, 15.353, 26.899], [2.573, 17.236, 25.288], [4.356, 18.402, 26.547], [4.416, 20.402, 25.077], [6.192, 21.449, 26.44], [-0.01, 14.801, 22.03], [0.008, 11.097, 22.04], [-0.006, 7.393, 22.029], [0.001, 3.698, 22.011], [0.004, 0.002, 22.013], [1.779, 12.946, 20.919], [1.782, 9.249, 20.918], [1.776, 5.551, 20.912], [1.784, 1.85, 20.908], [1.776, 16.644, 20.913], [-0.0, 12.946, 18.77], [0.0, 9.248, 18.77], [-0.001, 5.55, 18.766], [0.001, 1.85, 18.764], [-0.001, 16.645, 18.767], [1.779, 14.795, 18.787], [1.78, 11.098, 18.788], [1.779, 7.399, 18.786], [1.78, 3.7, 18.784], [1.78, -0.001, 18.784], [0.0, 14.796, 16.619], [0.0, 11.097, 16.619], [0.0, 7.398, 16.619], [0.0, 3.699, 16.619], [0.0, 0.0, 16.619], [1.78, 12.947, 15.613], [1.78, 9.248, 15.613], [1.78, 5.549, 15.613], [1.78, 1.85, 15.613], [1.78, 16.646, 15.613], [0.0, 14.796, 13.527], [0.0, 11.097, 13.527], [0.0, 7.398, 13.527], [0.0, 3.699, 13.527], [0.0, 0.0, 13.527], [1.78, 12.947, 12.52], [1.78, 9.248, 12.52], [1.78, 5.549, 12.52], [1.78, 1.85, 12.52], [1.78, 16.646, 12.52], [0.0, 12.947, 10.363], [0.0, 9.248, 10.363], [0.0, 5.549, 10.363], [0.0, 1.85, 10.363], [0.0, 16.646, 10.363], [1.78, 14.796, 10.363], [1.78, 11.097, 10.363], [1.78, 7.398, 10.363], [1.78, 3.699, 10.363], [1.78, 0.0, 10.363], [0.0, 14.796, 8.224], [0.0, 11.097, 8.224], [0.0, 7.398, 8.224], [0.0, 3.699, 8.224], [0.0, 0.0, 8.224], [1.78, 12.947, 7.11], [1.78, 9.248, 7.11], [1.78, 5.549, 7.11], [1.78, 1.85, 7.11], [1.78, 16.646, 7.11]]}}, {"contact_thickness": "2 layers", "contact_strains": [-0.0149, -0.025], "area_A2": 87.78, "weight": 0.181, "values": {"electron_barrier_eV": 1.355, "hole_barrier_eV": 0.749, "work_function_of_slab_underside_eV": 4.874, "vacuum_level_change_on_adding_sheet_eV": 0.073, "rigid_work_of_separation_J_per_m2": 0.258, "spacing_between_outer_planes_A": 3.446}, "largest_force_eV_per_A": 0.004, "structure_from_learned_potential": {"cell_A": [[3.559, 0.0, 0.0], [0.0, 24.66, 0.0], [0.0, 0.0, 34.834]], "symbols": ["As", "As", "As", "As", "As", "As", "As", "As", "As", "As", "As", "As", "As", "As", "As", "As", "Se", "Se", "Se", "Se", "Se", "Se", "Se", "Zr", "Zr", "Zr", "Zr", "Zr", "Zr", "Zr", "Si", "Si", "Si", "Si", "Si", "Si", "Si", "Si", "Si", "Si", "Si", "Si", "Si", "Si", "Zr", "Zr", "Zr", "Zr", "Zr", "Zr", "Zr", "Se", "Se", "Se", "Se", "Se", "Se", "Se", "Se", "Se", "Se", "Se", "Se", "Se", "Se", "Zr", "Zr", "Zr", "Zr", "Zr", "Zr", "Zr", "Si", "Si", "Si", "Si", "Si", "Si", "Si", "Si", "Si", "Si", "Si", "Si", "Si", "Si", "Zr", "Zr", "Zr", "Zr", "Zr", "Zr", "Zr", "Se", "Se", "Se", "Se", "Se", "Se", "Se"], "positions_A": [[2.579, 15.973, 25.782], [4.363, 17.03, 27.141], [4.412, 19.132, 25.822], [6.184, 20.106, 27.24], [2.58, 22.258, 26.015], [4.361, 23.159, 27.482], [4.385, 25.321, 26.289], [6.162, 26.247, 27.737], [2.59, 28.351, 26.444], [4.37, 29.358, 27.834], [4.385, 31.37, 26.402], [6.162, 32.468, 27.718], [2.589, 34.4, 26.172], [4.373, 35.543, 27.455], [4.408, 37.492, 25.924], [6.182, 38.616, 27.228], [0.003, 21.132, 22.546], [-0.002, 17.614, 22.536], [-0.004, 14.096, 22.541], [0.003, 10.573, 22.556], [-0.006, 7.047, 22.56], [0.005, 3.519, 22.562], [-0.005, -0.007, 22.554], [1.782, 19.377, 21.38], [1.777, 15.853, 21.378], [1.782, 12.33, 21.384], [1.779, 8.807, 21.389], [1.781, 5.283, 21.389], [1.781, 1.762, 21.388], [1.779, 22.899, 21.384], [-0.001, 19.378, 19.226], [-0.002, 15.852, 19.225], [-0.001, 12.328, 19.228], [-0.002, 8.805, 19.231], [-0.001, 5.283, 19.232], [-0.001, 1.763, 19.231], [-0.002, 22.901, 19.228], [1.779, 21.139, 19.223], [1.778, 17.615, 19.221], [1.778, 14.089, 19.222], [1.778, 10.566, 19.226], [1.778, 7.044, 19.227], [1.778, 3.523, 19.227], [1.778, 0.002, 19.225], [0.0, 21.138, 17.059], [0.0, 17.614, 17.059], [0.0, 14.092, 17.059], [0.0, 10.569, 17.059], [0.0, 7.046, 17.059], [0.0, 3.523, 17.059], [0.0, 0.0, 17.059], [1.78, 19.376, 15.963], [1.78, 15.853, 15.963], [1.78, 12.33, 15.963], [1.78, 8.807, 15.963], [1.78, 5.284, 15.963], [1.78, 1.762, 15.963], [1.78, 22.899, 15.963], [0.0, 21.138, 13.608], [0.0, 17.614, 13.608], [0.0, 14.092, 13.608], [0.0, 10.569, 13.608], [0.0, 7.046, 13.608], [0.0, 3.523, 13.608], [0.0, 0.0, 13.608], [1.78, 19.376, 12.51], [1.78, 15.853, 12.51], [1.78, 12.33, 12.51], [1.78, 8.807, 12.51], [1.78, 5.284, 12.51], [1.78, 1.762, 12.51], [1.78, 22.899, 12.51], [0.0, 19.376, 10.338], [0.0, 15.853, 10.338], [0.0, 12.33, 10.338], [0.0, 8.807, 10.338], [0.0, 5.284, 10.338], [0.0, 1.762, 10.338], [0.0, 22.899, 10.338], [1.78, 21.138, 10.338], [1.78, 17.614, 10.338], [1.78, 14.092, 10.338], [1.78, 10.569, 10.338], [1.78, 7.046, 10.338], [1.78, 3.523, 10.338], [1.78, 0.0, 10.338], [0.0, 21.138, 8.178], [0.0, 17.614, 8.178], [0.0, 14.092, 8.178], [0.0, 10.569, 8.178], [0.0, 7.046, 8.178], [0.0, 3.523, 8.178], [0.0, 0.0, 8.178], [1.78, 19.376, 7.0], [1.78, 15.853, 7.0], [1.78, 12.33, 7.0], [1.78, 8.807, 7.0], [1.78, 5.284, 7.0], [1.78, 1.762, 7.0], [1.78, 22.899, 7.0]]}, "structure_after_dft": {"cell_A": [[3.559, 0.0, 0.0], [0.0, 24.66, 0.0], [0.0, 0.0, 34.834]], "symbols": ["As", "As", "As", "As", "As", "As", "As", "As", "As", "As", "As", "As", "As", "As", "As", "As", "Se", "Se", "Se", "Se", "Se", "Se", "Se", "Zr", "Zr", "Zr", "Zr", "Zr", "Zr", "Zr", "Si", "Si", "Si", "Si", "Si", "Si", "Si", "Si", "Si", "Si", "Si", "Si", "Si", "Si", "Zr", "Zr", "Zr", "Zr", "Zr", "Zr", "Zr", "Se", "Se", "Se", "Se", "Se", "Se", "Se", "Se", "Se", "Se", "Se", "Se", "Se", "Se", "Zr", "Zr", "Zr", "Zr", "Zr", "Zr", "Zr", "Si", "Si", "Si", "Si", "Si", "Si", "Si", "Si", "Si", "Si", "Si", "Si", "Si", "Si", "Zr", "Zr", "Zr", "Zr", "Zr", "Zr", "Zr", "Se", "Se", "Se", "Se", "Se", "Se", "Se"], "positions_A": [[2.568, 15.967, 25.684], [4.35, 17.024, 27.039], [4.415, 19.129, 25.728], [6.194, 20.096, 27.148], [2.577, 22.253, 25.931], [4.358, 23.16, 27.388], [4.399, 25.32, 26.189], [6.179, 26.249, 27.631], [2.588, 28.35, 26.336], [4.369, 29.357, 27.723], [4.396, 31.374, 26.3], [6.174, 32.464, 27.623], [2.585, 34.411, 26.1], [4.366, 35.547, 27.386], [4.405, 37.486, 25.848], [6.182, 38.618, 27.139], [0.004, 21.13, 22.564], [-0.0, 17.613, 22.551], [-0.005, 14.096, 22.556], [0.008, 10.576, 22.572], [-0.007, 7.051, 22.578], [0.006, 3.521, 22.583], [-0.006, -0.008, 22.576], [1.784, 19.376, 21.401], [1.774, 15.854, 21.4], [1.783, 12.332, 21.405], [1.779, 8.81, 21.412], [1.779, 5.284, 21.416], [1.781, 1.76, 21.414], [1.777, 22.897, 21.408], [0.001, 19.376, 19.246], [-0.001, 15.853, 19.246], [0.001, 12.33, 19.248], [-0.0, 8.808, 19.252], [-0.0, 5.284, 19.254], [0.0, 1.761, 19.254], [-0.0, 22.899, 19.25], [1.78, 21.138, 19.242], [1.78, 17.615, 19.24], [1.779, 14.091, 19.241], [1.78, 10.569, 19.244], [1.779, 7.046, 19.247], [1.78, 3.523, 19.248], [1.779, -0.0, 19.246], [0.0, 21.138, 17.077], [0.0, 17.614, 17.077], [0.0, 14.092, 17.077], [0.0, 10.569, 17.077], [0.0, 7.046, 17.077], [0.0, 3.523, 17.077], [0.0, 0.0, 17.077], [1.78, 19.376, 15.984], [1.78, 15.853, 15.984], [1.78, 12.33, 15.984], [1.78, 8.807, 15.984], [1.78, 5.284, 15.984], [1.78, 1.762, 15.984], [1.78, 22.899, 15.984], [0.0, 21.138, 13.616], [0.0, 17.614, 13.616], [0.0, 14.092, 13.616], [0.0, 10.569, 13.616], [0.0, 7.046, 13.616], [0.0, 3.523, 13.616], [0.0, 0.0, 13.616], [1.78, 19.376, 12.523], [1.78, 15.853, 12.523], [1.78, 12.33, 12.523], [1.78, 8.807, 12.523], [1.78, 5.284, 12.523], [1.78, 1.762, 12.523], [1.78, 22.899, 12.523], [0.0, 19.376, 10.352], [0.0, 15.853, 10.352], [0.0, 12.33, 10.352], [0.0, 8.807, 10.352], [0.0, 5.284, 10.352], [0.0, 1.762, 10.352], [0.0, 22.899, 10.352], [1.78, 21.138, 10.352], [1.78, 17.614, 10.352], [1.78, 14.092, 10.352], [1.78, 10.569, 10.352], [1.78, 7.046, 10.352], [1.78, 3.523, 10.352], [1.78, 0.0, 10.352], [0.0, 21.138, 8.19], [0.0, 17.614, 8.19], [0.0, 14.092, 8.19], [0.0, 10.569, 8.19], [0.0, 7.046, 8.19], [0.0, 3.523, 8.19], [0.0, 0.0, 8.19], [1.78, 19.376, 7.028], [1.78, 15.853, 7.028], [1.78, 12.33, 7.028], [1.78, 8.807, 7.028], [1.78, 5.284, 7.028], [1.78, 1.762, 7.028], [1.78, 22.899, 7.028]]}}], "notes_on_the_results": {"notes": ["in the first cell, the atoms of the sheet's lowest plane lie from 3.05 to 3.75 Å over the contact's top plane, and the barriers are means over places that differ by up to 0.05 eV", "in the second cell, the atoms of the sheet's lowest plane lie from 3.12 to 3.77 Å over the contact's top plane, and the barriers are means over places that differ by up to 0.04 eV"]}, "run_times": ["starting structure from the learned potential PET-MAD, 2 runs (72 to 100 atoms): 43 to 57 s each on 16 vCPUs (AMD EPYC).", "r²SCAN+rVV10 relaxation in our DFT code (72 atoms): 1,258 s on 16 vCPUs (Intel Xeon).", "r²SCAN+rVV10 single point in our DFT code, 2 runs (72 to 100 atoms): 120 to 218 s each on 60 vCPUs (Intel Xeon).", "r²SCAN+rVV10 single points on the whole and its two parts in our DFT code (72 atoms): 1,031 s on 16 vCPUs (Intel Xeon).", "r²SCAN+rVV10 relaxation in our DFT code (100 atoms): 1,301 s on 60 vCPUs (Intel Xeon).", "r²SCAN+rVV10 single points on the whole and its two parts in our DFT code (100 atoms): 247 s on 60 vCPUs (Intel Xeon)."]}